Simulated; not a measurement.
{"formula": "Sc2Rh5SiB2", "space_group": "P4/mbm", "property": "electric field gradients and quadrupole couplings", "method": {"name": "r²SCAN", "program": "dft", "known_error": "In our tests on 74 crystals, 83 quadrupole couplings of various elements lay typically 10% from the measured ones, and within 25% four times in five, though small ones can be far off."}, "notes": ["The gradients are for atoms at rest. Vzz is the tensor's principal value of largest size. A coupling is the size of eQVzz/h, for the isotope's tabulated quadrupole moment Q (Stone, IAEA, INDC(NDS)-0833, 2021). A site's number counts its element's sites in the structure's order."], "caution": "Some of these results are doubtful; see the notes after them.", "structure": {"cell": {"a": 9.106, "c": 3.105}, "sites": [["Sc", "4g", 0.1745, 0.6745, 0], ["Rh", "2c", 0, 0.5, 0.5], ["Rh", "8j", 0.071, 0.2123, 0.5], ["Si", "2a", 0, 0, 0], ["B", "4g", 0.3759, 0.8759, 0]], "relaxed_in": "r²SCAN", "starting_structure": "a calculated one from the Materials Cloud three-dimensional crystals database, as copied in the data set Massive Atomic Diversity"}, "values": {"sites": {"Sc": {"Vzz_1e21_V_per_m2": -2.25, "asymmetry": 0.2, "isotope": "45Sc", "quadrupole_coupling_size_MHz": 12.0, "highest_NQR_line_MHz": 2.56}, "Rh1": {"Vzz_1e21_V_per_m2": -7.89, "asymmetry": 0.24}, "Rh2": {"Vzz_1e21_V_per_m2": -4.02, "asymmetry": 0.73}, "Si": {"Vzz_1e21_V_per_m2": 2.47, "asymmetry": 0.0}, "B": {"Vzz_1e21_V_per_m2": -0.39, "asymmetry": 0.12, "Vzz_axis": "along c", "isotope": "11B", "quadrupole_coupling_size_MHz": 0.381, "highest_NQR_line_MHz": 0.191}}}, "ground_state": {"method": "r²SCAN", "program": "dft", "energy_above_hull_meV_per_atom": 0, "magnetic_order": "none"}, "notes_on_the_results": {"notes": ["By Löwdin's projections, B's p orbital along the axis of Vzz holds 0.89 electrons, and the two across it 0.87 each on average. These counts move charge from anions to cations, so they compare only between sites with like neighbours, and to about 0.03 electron. In our tests an imbalance of under 0.2 electron followed the gradient poorly.", "At Sc, Rh1, Rh2 and Si, a coarser mesh of k-points may change the gradient by up to a quarter, or by 0.04 × 10²¹ V/m² where it is small."]}, "run_times": {"this_property": ["r²SCAN single point with electric field gradients, 2 runs (20 atoms): 12 s (352 k-points) and 16 s (700 k-points) on 16 vCPUs (AMD EPYC).", "r²SCAN single point (20 atoms, 352 k-points): 16 s on 16 vCPUs (AMD EPYC).", "Together these used 12 vCPU-minutes."]}}